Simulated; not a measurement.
{"formula": "BaCuMnSe3", "space_group": "Cmcm", "property": "electric field gradients and quadrupole couplings", "method": {"name": "r²SCAN", "program": "dft", "known_error": "In our tests on 74 crystals, none a known magnet or with a U, 83 quadrupole couplings lay typically 10% from the measured ones, but small ones can be far off, and in four salts with nearly degenerate d orbitals Fe's Mössbauer splittings were mostly 1.6 to 3 times too large."}, "notes": ["The gradients are for atoms at rest. Vzz is the tensor's principal value of largest size. A coupling is the size of eQVzz/h, for the isotope's tabulated quadrupole moment Q (Stone, IAEA, INDC(NDS)-0833, 2021). A site's number counts its element's sites in the structure's order.", "The gradients are those of the magnetic state, whose order, uneven filling of the orbitals or slight distortion can give a site a gradient or an asymmetry that the structure's symmetry forbids. Where it makes a site's atoms differ, the largest is given. An NQR line leaves out the hyperfine field of that order, which would split it.", "The remaining notes are on the crystal's structure and ground state.", "Without a U, r²SCAN can turn an insulating sulfide or selenide with moments into a metal, as r²SCAN did GaV₄S₈ in our tests, though most such metals had no gap in HSE06 either.", "r²SCAN can give a metal moments that are too large, or that the real one lacks, and can choose the wrong order."], "caution": "Some of these results are doubtful; see the notes after them.", "values": {"sites": {"Ba": {"Vzz_1e21_V_per_m2": 3.98, "asymmetry": 0.2, "isotope": "137Ba", "quadrupole_coupling_size_MHz": 22.7, "highest_NQR_line_MHz": 11.4}, "Cu": {"Vzz_1e21_V_per_m2": -1.4, "asymmetry": 0.39, "Vzz_axis": "along c", "isotope": "63Cu", "quadrupole_coupling_size_MHz": 7.46, "highest_NQR_line_MHz": 3.82}, "Mn": {"Vzz_1e21_V_per_m2": 1.55, "asymmetry": 0.5, "isotope": "55Mn", "quadrupole_coupling_size_MHz": 12.4, "highest_NQR_line_MHz": 3.56}, "Se1": {"Vzz_1e21_V_per_m2": 12.0, "asymmetry": 0.55}, "Se2": {"Vzz_1e21_V_per_m2": -7.49, "asymmetry": 0.48}}}, "structure": {"cell": {"a": 4.048, "b": 13.784, "c": 10.063}, "sites": [["Ba", "4c", 0, 0.2496, 0.25], ["Cu", "4c", 0, 0.5362, 0.25], ["Mn", "4a", 0, 0, 0], ["Se", "4c", 0, 0.9403, 0.25], ["Se", "8f", 0, 0.3721, 0.546]], "relaxed_in": "r²SCAN", "starting_structure": "a calculated one from the Alexandria database"}, "ground_state": {"method": "r²SCAN", "program": "dft", "energy_above_hull_meV_per_atom": 48, "magnetic_order": "ferromagnetic"}, "notes_on_the_results": {"notes": ["By Löwdin's projections, Cu's d orbitals hold 9.73 electrons, and dxy + dx²−y² − (dxz + dyz)/2 − dz² is 0.00, with z along the axis of Vzz. These counts move charge from anions to cations, so they compare only between sites with like neighbours, and to about 0.03 electron. A positive imbalance makes Vzz more positive, but uneven p orbitals, which aren't counted, often outweigh it.", "At Ba, Mn, Se1 and Se2, a coarser mesh of k-points may change the gradient by up to a quarter, or by 0.04 × 10²¹ V/m² where it is small."]}, "run_times": {"this_property": ["r²SCAN single point with electric field gradients, 2 runs (12 atoms, spin-polarised): 50 s (320 k-points) and 1.8 min (800 k-points) on 16 vCPUs (AMD EPYC).", "r²SCAN single point (12 atoms, 320 k-points, spin-polarised): 68 s on 16 vCPUs (AMD EPYC).", "Together these used 60 vCPU-minutes."]}}